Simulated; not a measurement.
{"formula": "MgWO4", "space_group": "P2/c", "property": "point defect", "of": {"defect": "N on O's site", "site": ["O", "4g", 0.284, 0.3926, 0.0633]}, "method": {"name": "r²SCAN supercell at one k-point, searched from several starting structures in PBEsol, relaxed in VASP, given its energies by single points in our DFT code, corrected for its size, and set against HSE06's band edges", "program": "VASP 6.6.1 for the supercells' structures, with our DFT code for their energies, our DFT code for the band edges and the permittivity, and pydefect 0.10.1 for the correction", "known_error": "Twenty-four acceptors' levels were 0.26 eV from measured ones on average, and mostly too deep; formation energies were 0.5 eV off for Schottky and Frenkel pairs, nearly all in halides, and a like calculation of neutral oxygen vacancies was 0.8 eV off. All those tests but the oxygen vacancies' had VASP's energies for the supercells, and not our DFT code's. The cells weren't relaxed again in our DFT code, which would usually change the energies only slightly. A capture's relaxation and emission peak are more sensitive to that."}, "notes": ["No charge more positive than +3 was calculated, though it may reach one, so a level may be missing, and the formation energy too high. Only the nearest neighbours are listed, so longer bonds may be left out. In such a compound of W, HSE06's gap may be too wide as well as too narrow, and the levels' depths err with it. The edges' error also passes into the formation energies of charged states, and of those with a shallow or localised carrier.", "The remaining notes are on the crystal's structure and ground state.", "In a wide-gap oxide of Ti, V, Nb, Ta, Mo or W, the gap in r²SCAN is typically 0 to 15% below the measured edge of absorption, by our tests."], "caution": "Some of these results are doubtful; see the notes after them.", "values": {"host_band_gap_eV": 4.85, "stable_charges": [3, 1, 0, -1], "further_charges_may_be_stable": true, "transition_levels": [{"charges": "+3/+1", "above_valence_band_eV": 1.53, "below_conduction_band_eV": 3.31}, {"charges": "+1/0", "above_valence_band_eV": null, "below_conduction_band_eV": null}, {"charges": "0/-1", "above_valence_band_eV": 2.25, "below_conduction_band_eV": 2.59}], "formation_energy_with_fermi_level_at_valence_band_top_eV": {"+3": null, "+2": -0.22, "+1": null, "0": 2.74, "-1": 5.0}, "formation_energy_with_fermi_level_in_mid_gap_eV": 2.57, "growth_for_these_energies": {"favours_the_defect": "most", "chemical_potentials_from_elements_at_0_K_eV": {"N": -1.03, "O": -3.33}, "in_equilibrium_with": ["N₂ gas at 1000 K and 1 bar", "elemental W", "solid MgO from the Materials Project"]}, "unpaired_electrons": {"+3": null, "+1": null, "0": 1, "-1": 0}, "capture_of_a_carrier": {"charge_before": 0, "captures": "electron", "zero_phonon_line_eV": 2.59, "relaxation_energy_eV": 1.22, "mean_phonon_energy_meV": 64, "huang_rhys_factor": 19.1, "classical_barrier_to_nonradiative_capture_eV": 0.39, "emission_peak_if_radiative_eV": 1.38, "emission_width_at_300_K_eV": 0.71}}, "structure": {"cell": {"a": 4.685, "b": 5.687, "c": 4.923, "beta": 90.5}, "sites": [["Mg", "2e", 0, 0.1713, 0.25], ["W", "2f", 0.5, 0.6827, 0.25], ["O", "4g", 0.243, 0.1229, 0.5995], ["O", "4g", 0.284, 0.3926, 0.0633]], "relaxed_in": "r²SCAN", "starting_structure": "a measured one from the Crystallography Open Database"}, "ground_state": {"method": "r²SCAN", "program": "our DFT code", "energy_above_hull_meV_per_atom": 0, "magnetic_order": "none"}, "notes_on_the_results": {"notes": ["Charges from +3 to −1 were calculated, in a supercell of 96 atoms whose images lie 11.0 Å apart. There, at one mean-value k-point, away from Γ, VASP relaxed 16 defect structures with PBEsol, and then, with r²SCAN, the best at each charge that the defect held. A relaxation stops, often at its first step in the second functional, once it is predicted to gain under 4 meV more in the first or 8 meV in the second, and that gain is counted. One that runs out of steps may have up to 50 meV left. The size correction (after Kumagai and Oba) uses a static permittivity of 10.9 to 18.2 by axis. Of two sites it is on the one that is lowest at a charge of −1, by 0.06 eV in PBEsol. Its other charges were started only there, and on another site its levels may differ.", "Aligned by the mean electrostatic potential, HSE06's valence-band top lies 0.75 eV below r²SCAN's, and its conduction-band bottom 0.42 eV above r²SCAN's, whose gap is 3.67 eV with the supercell's settings. These values leave out spin–orbit coupling, which narrows the ground state's gap by 0.02 eV. Unless it is said below, a deep level stays put while those edges move, so its depth changes by that edge's shift.", "The formation energies and levels are from single points in our DFT code with r²SCAN, at the same k-point, on the structures that VASP relaxed: the perfect cell's and the defect's at charges of +3, +2, +1, 0 and −1, and also as the trapped hole distorts it. The elements' energies are our DFT code's too, as the chemical potentials are. The structures, the spins, the orbitals that decide which states count and the relaxation that follows a capture are VASP's. So are r²SCAN's own gap and band edges above, and the energy by which the perfect crystal traps a carrier, which therefore compares only roughly with the energies here.", "The level (+3/+1) takes more than one electron at once (negative U), and there the charge +2 lies 0.21 eV higher.", "At a charge of −1, it has 2 W at 1.84 to 2.03 Å and 1 Mg at 2.08 Å, where O had 2 W at 1.90 to 2.14 Å and 1 Mg at 2.05 Å. At a charge of 0, with one unpaired electron and 65% of the atoms' spin on one N, it has 2 W at 1.98 to 2.14 Å and 1 Mg at 2.11 Å, where O had 2 W at 1.90 to 2.14 Å and 1 Mg at 2.05 Å. At a charge of +1, it has 1 O at 1.52 Å, 1 W at 2.07 Å and 1 Mg at 2.20 Å, where O had 2 W at 1.90 to 2.14 Å and 1 Mg at 2.05 Å (of which 1 W is now 2.10 Å away), and lies 0.6 Å off the site. At a charge of +3, it has 2 O at 1.42 to 1.45 Å, where O had 2 W at 1.90 to 2.14 Å and 1 Mg at 2.05 Å (of which 1 Mg is now 3.81 Å away and 2 W are now 2.14 to 2.35 Å away), and lies 1.6 Å off the site, and one W atom has moved 1.0 Å away from the defect's site.", "At a charge of 0 the defect can capture an electron from the conduction-band bottom, which frees 2.59 eV. The atoms then move, by 2.7 amu^½ Å in mass-weighted distance, and give 1.22 eV to phonons, so the emission peaks at 1.38 eV. Of that relaxation, 0.32 eV is the correction for the cell's size, mostly for the ions' polarisation beyond it. The motion and its forces are only those within the cell. By the forces that set off that motion, the phonons' mean energy is 64 meV, and so the Huang–Rhys factor is 19. That makes the band 0.66 eV wide at half its height in the cold, and 0.71 eV at 300 K. The two states' parabolas cross 0.39 eV up, which is the classical barrier to capture without light. Any error in HSE06's gap passes into these energies. Stiff modes rule the phonons' mean energy, so the Huang–Rhys factor is a lower bound. The electron is taken from its band's edge, though by this method it first traps itself in this crystal, by 0.39 eV, which would lower the zero-phonon line by as much. In our tests in GaN, this method's emission peaks were 0.15 to 0.9 eV too low.", "N₂ and O₂ are taken as no richer than at 1000 K and 1 bar, and all else is at 0 K. With the Fermi level near enough to the valence-band top its energy is below zero, so it would form until it had pushed the Fermi level back.", "With two or more holes, this defect may have a lower structure than the search found, since the atoms around it can then bond or move in more ways than were tried. So the values that this is likeliest to change aren't given, and the others are for the structures that were found.", "The remaining notes are on the crystal's structure and ground state.", "Only estimates put some other structures of this formula higher, so one may still be lower. They rest partly on a stored DFT result in our DFT code's r²SCAN, and partly on a structure that a learned potential relaxed, and DFT didn't."]}, "run_times": {"this_property": ["Our DFT code, r²SCAN single point, 8 runs: from 5 s (12 atoms, 72 k-points) to 78 s (96 atoms, 1 k-point, spin-polarised) on 4 vCPUs, summing to 5.6 min.", "Our DFT code, HSE06 single point with band energies (12 atoms, 48 k-points, bands at 4 k-points): 36 s on 16 vCPUs (AMD EPYC).", "Our DFT code, r²SCAN single point with band energies, 2 runs (12 atoms, 160 k-points): 8 s (bands at 4 k-points) and 16 s (bands at 18 k-points) on 4 vCPUs.", "Our DFT code, r²SCAN DFPT Γ-point phonons, permittivity and Born charges with their ground state (12 atoms, 72 k-points, further k-points of its own for the field's response): 18 s on 16 vCPUs (AMD EPYC).", "pydefect, finite-size charge corrections, 27 runs: 2 to 4 s each on 4 vCPUs (AMD EPYC), summing to 66 s.", "Its runs, timed or not, include those on the perfect crystal, and any on an element, but not those behind its hull of competing phases."]}}